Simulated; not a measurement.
{"kind": "a ferroelectric domain wall in a random alloy", "material": "Hf₀.₂₅₀Zr₀.₇₅₀O₂", "phase": "the polar orthorhombic phase (Pca2₁), with its long axis a, its polar and spacer layers of oxygen stacked along b, and its polar axis c. Its non-polar parent is taken as the cubic fluorite", "condition": "on its own relaxed lattice", "wall": "180° wall on (010), with the tetragonal pattern kept and the polar layers in register", "domains": "B is A under the operation (−a,b,−c) about a cation's site of the cubic fluorite. The tetragonal pattern is the oxygen columns' alternating shift along a.", "route": "As the wall moves, each oxygen stays within its own tetrahedron of cations.", "method": "Plane-wave PAW DFT at 0 K, with no applied field and no zero-point energy, in the DFT code, whose builds are named with the runs below. The main method is r²SCAN+rVV10, on whose forces the structures were relaxed. The periodic cell has 216 sites and two walls, and is 45 Å long. It holds one random arrangement (number 1), with the guests spread evenly over the planes, and its lattice is the single domain's, relaxed in the host's shape. The wall's energy is the mean of four walls, from two cells in which the domains have changed places, so that the alloy's local preference for either domain cancels. One wall was then put at four places, 5.1 Å apart, which climbing elastic bands join. The learned potential PET-MAD proposed starts and steps. It relaxed 6 shaken copies of each single domain, 11 of each place of the wall and several starting paths for each band, and DFT tried the lowest. A copy of a single domain in which a row had reversed wasn't counted, though in a rich alloy one can be lower. The values in r²SCAN, PBEsol, LDA and HSE06 are single points on the main method's structures, stretched as each one's lattice of the pure host is, which tend to agree better than separate relaxations would. At this wall the LDA can favour the form halfway through a step, where it usually has no point. So its barriers, which count from a band's ends, can lie far under its highest climbs, as they did by 21 to 69% in three alloys that are rich in Zr. In a rich alloy the pure host's stretch leaves the other methods under stress. The DFT code's energies are on a shifted 2×2×1 k-mesh, at a cutoff of 540 eV (510 in HSE06). Its search for lower electronic states was on for each of those points, which were closed shells, without spin. No mean is given in the LDA.", "numerical_checks": "One arrangement in a small cell is only a sample. Along one series of AlScN the wall's energy strayed from a smooth trend by up to about 20%. Barriers hold only for the cell that is named, since in AlN eight lone defects' effects on one changed by 100% of their mean size, on average, in a cell of twice the area.", "series": ["The 180° wall on (010), with the tetragonal pattern kept and the polar layers in register, moving so that each oxygen stays within its own tetrahedron of cations, in HfO₂ alloyed with Zr, in arrangement 1, changing the share of its Hf that is replaced", "The 180° wall on (010), with the tetragonal pattern kept and the polar layers in register, moving so that each oxygen stays within its own tetrahedron of cations, in HfO₂ with about 75% of its Hf replaced, in arrangement 1, changing the guests"], "lab_check": "No measured wall energy, barrier or binding energy was found for HfO₂ or ZrO₂, so these values are unchecked. Of the first twelve 180° walls calculated in Hf₀.₅Zr₀.₅O₂, the main method's lowest is the one that is locally Pbca, which is the one that has been imaged (PMC8814215). That is a weak test, since earlier calculations agree. A preprint's line scans find more La at two of HfO₂'s walls than in the domains (arXiv:2603.15041), and our mark, set beforehand, was that La paired with a vacancy binds by over 0.05 eV at more than half of the walls. It does so at four of the six that were calculated, one of them by only 0.07 eV, and the other two give no binding, since the vacancy hops. That too is weak, as it tests only a sign, and our rule for telling a hop was settled after those runs.", "wall_energy_mJ_per_m2": {"r²SCAN+rVV10": 351, "r²SCAN": 320, "PBEsol": 331, "HSE06": 305}, "mean_barrier_of_the_three_steps_in_both_directions_mJ_per_m2": {"r²SCAN+rVV10": 27, "r²SCAN": 29, "PBEsol": 26, "HSE06": 28}, "frame": "The wall lies in the xy plane, with the domain A above it and B below, and a step moves it upwards, so that B grows. From the non-polar parent, A's cations are shifted against its anions towards +x, and B's towards −x, and at a 90° wall both towards +z as well. A row is a line of atoms along x.", "steps": [{"band": 1, "cations_beside_the_oxygens_that_move": {"Hf": 2, "Zr": 6}, "barrier_upwards_and_downwards_eV": {"r²SCAN+rVV10": [0.075, 0.107], "r²SCAN": [0.112], "PBEsol": [0.076, 0.102], "HSE06": [0.082, 0.101]}}, {"band": 2, "cations_beside_the_oxygens_that_move": {"Zr": 6, "Hf": 2}, "barrier_upwards_and_downwards_eV": {"r²SCAN+rVV10": [0.106], "r²SCAN": [0.111, 0.06], "PBEsol": [0.097, 0.053], "HSE06": [0.102, 0.074]}}, {"band": 3, "cations_beside_the_oxygens_that_move": {"Hf": 2, "Zr": 6}, "barrier_upwards_and_downwards_eV": {"r²SCAN+rVV10": [0.067, 0.134], "r²SCAN": [0.075, 0.135], "PBEsol": [0.07, 0.122], "HSE06": [0.079, 0.115]}}], "in_r²SCAN+rVV10": {"lattice_Å": {"a": 5.26, "b": 5.051, "c": 5.073}, "shift_between_the_domains_as_a_share_of_the_pure_host's": 0.996, "wall's_area_in_the_cell_Å2": 53.4, "pure_host's_wall_energy_mJ_per_m2": 420, "bonds_and_charges": {"about": "An ion's neighbours are the counter-ions within 1.27 times the mean of its three shortest bonds.", "in_a_single_domain": {"O": {"least_and_most_Bader_charge": [-1.37, -1.34]}, "Zr": {"ions_by_number_of_neighbours": {"7": 54}, "shortest_mean_longest_bond_Å": [2.028, 2.159, 2.26], "least_and_most_Bader_charge": [2.69, 2.69]}, "Hf": {"ions_by_number_of_neighbours": {"7": 18}, "shortest_mean_longest_bond_Å": [2.026, 2.146, 2.242], "least_and_most_Bader_charge": [2.73, 2.73]}}, "within_2.9_Å_of_the_walls": {"O": {"least_and_most_Bader_charge": [-1.38, -1.32]}, "Zr": {"ions_by_number_of_neighbours": {"7": 12}, "shortest_mean_longest_bond_Å": [2.023, 2.177, 2.432], "least_and_most_Bader_charge": [2.69, 2.7]}, "Hf": {"ions_by_number_of_neighbours": {"7": 4}, "shortest_mean_longest_bond_Å": [2.019, 2.162, 2.397], "least_and_most_Bader_charge": [2.73, 2.74]}}}}, "gap_on_the_k-mesh,_which_misses_Γ,_in_a_single_domain_and_with_the_walls_eV": {"r²SCAN+rVV10": [4.64, 4.54], "HSE06": [5.74, 5.64]}, "structure_in_r²SCAN+rVV10": {"about": "The atoms within 2.9 Å of the plane where the domains were joined, in Å.", "cell": [[5.073, 5.26, 0.0], [-5.073, 5.26, 0.0], [-0.001, 45.636]], "atoms": ["O 1.667 1.827 -2.823", "O -0.886 6.041 -2.805", "O 1.768 4.495 -2.266", "O 4.289 3.382 -2.283", "O 1.654 7.075 -2.790", "O -0.865 0.796 -2.809", "O -3.309 4.486 -2.293", "O -0.753 3.373 -2.270", "Zr 0.083 -0.085 -1.235", "Zr 2.598 2.694 -1.226", "Zr 0.078 5.189 -1.227", "Zr -2.450 2.699 -1.232", "O 1.279 1.144 -0.017", "O -1.261 6.747 0.006", "O 1.287 3.701 0.017", "O 3.819 4.187 -0.006", "O 1.277 6.393 0.030", "O -1.270 1.478 0.027", "O -3.787 3.695 -0.006", "O -1.256 4.190 0.000", "Zr -0.068 2.719 1.237", "Zr -2.589 5.189 1.226", "Zr -0.047 7.968 1.228", "Hf 2.496 5.170 1.219", "O 0.860 1.859 2.819", "O -1.674 6.061 2.818", "O 0.795 4.537 2.274", "O 3.314 3.400 2.271", "O 0.851 7.144 2.848", "O -1.701 0.800 2.822", "O -4.305 4.536 2.253", "O -1.758 3.400 2.290"]}, "run_times": ["r²SCAN+rVV10 relaxation of the unit cell, with starts or steps proposed by the learned potential PET-MAD, and its Berry phases (12 atoms): 73 s on 8 vCPUs (AMD EPYC).", "r²SCAN+rVV10 relaxations and elastic bands of a clean wall in the DFT code, with starts or steps proposed by the learned potential PET-MAD (108 atoms): 2,751 s on 8 vCPUs (AMD EPYC).", "r²SCAN+rVV10 single points, with a search for lower electronic states (108 atoms): 905 s on 8 vCPUs (AMD EPYC).", "r²SCAN+rVV10 relaxations of the alloy's two single domains, in the DFT code, with starts or steps proposed by the learned potential PET-MAD (216 atoms): 330 s on 16 vCPUs (AMD EPYC).", "r²SCAN+rVV10 relaxations of the alloy with the wall at one place, in the DFT code, with starts or steps proposed by the learned potential PET-MAD, 5 runs (216 atoms): 346 to 645 s each on 16 vCPUs (AMD EPYC).", "r²SCAN+rVV10 elastic bands of one step of the wall, in the DFT code, with starts or steps proposed by the learned potential PET-MAD, 3 runs (216 atoms): 1,164 to 1,323 s each on 16 vCPUs (AMD EPYC).", "r²SCAN+rVV10 single points, with a search for lower electronic states (216 atoms): 2,655 s on 16 vCPUs (AMD EPYC).", "r²SCAN relaxation of the unit cell, with starts or steps proposed by the learned potential PET-MAD, and its Berry phases (12 atoms): 61 s on 8 vCPUs (AMD EPYC).", "r²SCAN single points, with a search for lower electronic states (216 atoms): 2,081 s on 16 vCPUs (AMD EPYC).", "PBEsol relaxation of the unit cell, with starts or steps proposed by the learned potential PET-MAD, and its Berry phases (12 atoms): 63 s on 8 vCPUs (AMD EPYC).", "PBEsol single points, with a search for lower electronic states (216 atoms): 450 s on 16 vCPUs (AMD EPYC).", "LDA relaxation of the unit cell, with starts or steps proposed by the learned potential PET-MAD, and its Berry phases (12 atoms): 55 s on 8 vCPUs (AMD EPYC).", "LDA single points, with a search for lower electronic states (216 atoms): 398 s on 16 vCPUs (AMD EPYC).", "HSE06 relaxation of the unit cell, with starts or steps proposed by the learned potential PET-MAD (12 atoms): 63 s on 8 vCPUs (AMD EPYC).", "HSE06 single points, with a search for lower electronic states (216 atoms): 252 s on one H200."]}